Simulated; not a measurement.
{"formula": "Ca2Fe2Ni15", "space_group": "R-3m", "property": "plasma frequency and Fermi velocity", "method": {"name": "r²SCAN", "program": "The DFT code and BoltzTraP2 26.3.1", "known_error": "In our tests on 28 metals, its plasma frequencies missed the measured ones by 13% in the median and were mostly too high, most of all in the magnets Fe and FeSn, at 1.7 and 2.6 times the measured."}, "notes": ["BoltzTraP2 interpolated the bands from 5253 irreducible k-points. The sums over the Fermi surface are at 300 K, without spin–orbit coupling. The plasma frequency is Drude's, unscreened. All electrons are taken to have one mean free path λ, which isn't calculated. Correlations that make electrons heavier are left out.", "These are the figures of the magnetic order that is given, and can change much with that order.", "The remaining notes are on the crystal's structure and ground state.", "r²SCAN puts the magnetic metals Cr, Fe and Co too low in energy beside many of their compounds, so one that has been made can seem unstable, most of all where that element is among its competing phases.", "r²SCAN can give a metal moments that are too large, or that the real one lacks, and can choose the wrong order."], "structure": {"cell": {"a": 8.271, "c": 12.027}, "sites": [["Ca", "6c", 0, 0, 0.3456], ["Fe", "6c", 0, 0, 0.0954], ["Ni", "9d", 0.5, 0, 0.5], ["Ni", "18f", 0.2932, 0, 0], ["Ni", "18h", 0.1638, 0.8362, 0.1775]], "relaxed_in": "r²SCAN", "starting_structure": "a calculated one from the Alexandria database"}, "values": {"plasma_frequency_eV": 3.45, "rms_fermi_velocity_1e5_m_per_s": 2.65, "resistivity_times_mean_free_path_1e-16_ohm_m2": 15.5, "lowest_plasma_frequency_eV": 3.41, "highest_plasma_frequency_eV": 3.52, "resistivity_times_mean_free_path_along_best_axis_1e-16_ohm_m2": 14.1, "resistivity_times_mean_free_path_along_worst_axis_1e-16_ohm_m2": 16.3, "spin_polarisation_of_current_percent": 65}, "ground_state": {"method": "r²SCAN", "program": "dft", "energy_above_hull_meV_per_atom": 38, "magnetic_order": "ferromagnetic"}, "notes_on_the_results": {"notes": ["The plasma frequency is 3.41 eV in the ab plane and 3.52 along c, with a root mean square of 3.45.", "The resistivity times λ is 16.3 × 10⁻¹⁶ Ω m² in the ab plane and 14.1 along c, with a harmonic mean of 15.5.", "The mean plasma frequency is 3.13 eV for the majority spin and 1.43 eV for the minority spin, which add in squares. In these sums the two spins have 0.14 and 0.67 states per eV and atom, with root-mean-square velocities of 5.87 and 1.21 × 10⁵ m/s. With one relaxation time, the current's spin polarisation is 65%, in favour of the majority spin."]}, "run_times": {"this_property": ["r²SCAN single point with band energies, 50 runs (19 atoms, 400 k-points, spin-polarised): from 37 s to 2.9 min (both of those: bands at 160 k-points) on 16 vCPUs, summing to 89 min.", "BoltzTraP2, band interpolation and Boltzmann transport, 5 runs (19 atoms): from 8 s (25 bands, 50 irreducible k-points) to 46 s (26 bands, 2,128 irreducible k-points) on 4 vCPUs (AMD EPYC), summing to 90 s.", "BoltzTraP2, band interpolation and Boltzmann transport (19 atoms, 26 bands, 5,253 irreducible k-points): 2.6 min on 32 vCPUs (AMD EPYC).", "Together these used 25 vCPU-hours."]}}